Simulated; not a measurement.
{"material": "amorphous SiO₂/largely crystalline HfO₂ with an oxide layer of 50% Hg and 50% Sc", "family": "dipole layers between amorphous silica and largely crystalline hafnia", "design": {"dopant": "Sc", "codopant": "Hg", "share": 50}, "added_cations_1e14_per_cm2": {"Hg": 3.63, "Sc": 3.63}, "method": "Learned potentials made this structure. NEP89 quenched the two films, and PET-MAD relaxed them, and then, with every mass set to 25 u, melted the middle of the stack at 5000 K, held it at 3200 K for 4.5 ps, cooled it to 1400 K in 9 ps and then to 100 K, and relaxed it. r²SCAN at 500 eV (PAW, Γ point, dipole correction) then relaxed it for up to 12 steps, towards 0.12 eV/Å. Atoms tagged 0 stayed where the potentials put them, and those tagged 2 moved as one body. The undoped stacks' and crystalline oxides' values were calculated beforehand in the DFT code, with the same PAW files. A threshold shift is the vacuum step of a blank, which is the same stack with a layer of HfO₂, less this stack's.", "check_against_measurements": "This method missed its check: for six elements, differences between mean shifts were 0.32 V off, where 0.25 was allowed and predicting no change gives 0.44. That supports a large change's direction, and not its size. The other quantities are unchecked. No measured shift was compared for Hg. Measured with Sc alone, in other stacks: −0.05 V for a whole film of its oxide, with fixed charge taken out (Adachi et al., ECS Transactions 11(4), 157, 2007).", "limits": "There is no silicon channel, gate metal or fixed charge, and the layer was put at the interface by hand. The potentials have no explicit long-range electrostatics. PET-MAD's energies favour large dipoles more than r²SCAN's do, so it probably exaggerates differences between layers. The slab's free faces can set its gap. The melt's height is fixed by an assumed volume for each oxide, which the added thickness mostly repeats.", "note": "This is one small glass. Its step scatters from glass to glass by 0.6 to 1.2 V, depending on the layer, so only the mean of many is a prediction. A state's shares are as the DFT code divides it among the atoms, and another division would give other shares.", "zero_of_the_shifts": "The blank only adds HfO₂ to HfO₂, which should shift nothing, yet its vacuum step lies 0.26 ± 0.05 V from that of the stack with no layer, for an unknown cause. So the zero of these shifts is unsure by about that much, and those from the blank were mostly more negative than the measured ones.", "left_out_of_the_mean_because": "the gap was under 0.2 eV", "r2SCAN": {"vacuum_step_hafnia_less_silica_eV": -1.413, "slab_gap_eV": 0.172, "highest_filled_state_shares": {"Si": 0.01, "O": 0.8, "Hf": 0.02, "Sc": 0.01, "Hg": 0.16}, "lowest_empty_state_shares": {"Si": 0.01, "O": 0.78, "Hf": 0.02, "Sc": 0.01, "Hg": 0.19}, "threshold_shift_V": -0.131, "largest_force_left_eV_per_angstrom": 0.178, "dopants": {"Hg": {"effective_coordination_number": 2.21, "oxygen_bond_angstrom": 2.156, "share_of_its_oxygens_on_Si": 0.14, "share_of_its_oxygens_on_Hf": 0.57}, "Sc": {"effective_coordination_number": 4.9, "oxygen_bond_angstrom": 2.073, "share_of_its_oxygens_on_Si": 0.47, "share_of_its_oxygens_on_Hf": 0.53}}, "Si_O_Si_bridges": 44, "oxygens_on_one_Si": 8, "O_O_bonds": 0}, "structure_from_the_learned_potentials": {"cell_angstrom": [10.5, 10.5, 29.0], "elements": "Si O Si Si Si O O O O Si O O Si O O O O O Si O O Si O O Si Si O Si O Si O O O O Si O O Si O Si O O O Si Si O Si Si Si O Si O O O Si O O O O O O O O Si O O O O O Si O O Hf O Hf O O O O O O Hf O O O Hf Hf O Hf O O Hf Hf Hf O O Hf O Hf O O Hf Hf Hf O Hf O O O Hf O O Hf Hf Hf O O O O O O Hf O O Hf O O O O O O O O O O Hf O O Hf Hf O O O O Sc O O Sc Hg O Sc O O O O O O Sc Hg Hg Hg O", "tags": "000010011100010000011100110110011101101110000110110000111001101111001000221212122212212122222111211121122122221122122121122111222221111112111111111111111111111111", "positions_angstrom": [[8.664, 9.329, 6.314], [10.185, 8.838, 6.253], [7.684, 6.596, 6.167], [7.259, 2.282, 8.593], [8.834, 8.268, 11.332], [2.057, 10.131, 6.235], [5.978, 1.662, 7.799], [0.414, 6.062, 12.396], [4.572, 7.762, 11.989], [2.802, 2.365, 9.198], [9.453, 3.037, 5.32], [3.985, 9.291, 7.71], [4.941, 5.082, 6.34], [10.144, 0.082, 9.499], [10.035, 4.465, 7.569], [1.264, 8.725, 8.299], [8.048, 9.364, 7.834], [1.68, 3.224, 8.366], [7.469, 8.053, 8.634], [2.432, 1.768, 10.659], [3.59, 7.356, 9.59], [2.295, 0.462, 11.626], [6.226, 5.941, 5.824], [8.746, 0.332, 5.704], [5.263, 4.427, 9.304], [4.116, 6.604, 10.945], [8.416, 2.32, 7.478], [9.023, 0.635, 10.57], [4.107, 3.294, 9.472], [5.539, 1.998, 6.254], [4.389, 0.881, 5.983], [7.11, 7.228, 15.08], [10.276, 8.135, 10.538], [7.807, 1.369, 9.802], [3.386, 0.126, 7.024], [2.874, 5.751, 11.428], [0.691, 4.929, 10.042], [2.026, 5.938, 6.188], [8.568, 9.866, 11.453], [4.884, 9.401, 11.837], [6.725, 3.7, 9.194], [6.88, 1.986, 5.331], [7.811, 8.13, 5.566], [4.512, 8.522, 9.012], [0.859, 4.606, 8.483], [9.618, 1.631, 11.694], [10.25, 1.301, 13.179], [1.22, 8.806, 6.677], [1.386, 5.177, 11.505], [5.258, 5.5, 10.525], [9.922, 4.499, 5.94], [8.8, 5.603, 5.545], [1.813, 5.718, 7.789], [5.887, 7.891, 8.493], [8.44, 6.818, 14.253], [1.518, 3.806, 12.421], [6.15, 9.832, 12.674], [4.932, 5.23, 7.944], [3.539, 5.602, 5.722], [1.79, 9.731, 10.7], [1.319, 0.896, 12.861], [0.9, 5.006, 5.424], [4.906, 9.581, 10.195], [0.612, 9.261, 9.706], [7.781, 7.803, 10.187], [8.57, 7.6, 12.773], [4.967, 3.49, 6.03], [1.839, 7.519, 5.935], [0.97, 5.006, 15.389], [8.409, 1.913, 5.907], [7.998, 6.759, 7.782], [3.024, 1.074, 8.268], [6.241, 5.271, 22.154], [7.353, 3.522, 21.863], [4.863, 0.085, 19.398], [10.074, 0.019, 21.666], [3.608, 4.93, 19.302], [7.684, 1.772, 23.677], [8.607, 5.196, 14.037], [4.875, 1.769, 23.629], [10.073, 3.514, 21.662], [3.577, 0.019, 23.252], [8.85, 1.399, 19.429], [2.105, 0.018, 21.86], [7.354, 0.024, 21.864], [10.243, 5.702, 16.728], [0.989, 1.768, 22.143], [6.079, 5.311, 19.989], [0.991, 8.769, 22.145], [2.433, 8.77, 23.675], [2.432, 1.771, 23.669], [8.829, 3.519, 23.25], [0.991, 5.268, 22.144], [9.518, 3.404, 19.583], [8.42, 1.839, 16.538], [3.727, 5.768, 14.256], [6.242, 8.773, 22.152], [0.754, 6.928, 17.979], [9.914, 7.111, 19.521], [8.833, 5.35, 19.729], [4.825, 0.022, 21.67], [4.731, 6.878, 19.447], [7.338, 1.449, 18.054], [8.828, 0.021, 23.252], [7.686, 5.27, 23.68], [7.401, 5.45, 18.192], [10.127, 1.77, 23.622], [4.875, 5.27, 23.628], [2.103, 7.019, 21.862], [6.239, 1.772, 22.153], [0.341, 3.908, 18.084], [5.676, 4.462, 17.443], [3.578, 7.018, 23.254], [3.575, 3.519, 23.253], [1.962, 8.74, 17.965], [10.072, 7.018, 21.662], [4.875, 8.768, 23.625], [0.993, 8.745, 19.957], [2.432, 5.269, 23.674], [8.248, 9.577, 15.98], [6.046, 1.688, 20.072], [8.831, 7.019, 23.253], [7.685, 8.775, 23.679], [0.764, 2.046, 20.032], [5.14, 3.443, 19.241], [3.483, 2.333, 19.422], [4.824, 7.019, 21.669], [10.127, 5.267, 23.619], [4.824, 3.519, 21.67], [2.104, 3.521, 21.857], [10.127, 8.764, 23.621], [0.164, 9.926, 17.626], [1.71, 8.82, 15.884], [3.427, 7.446, 18.122], [3.18, 10.186, 18.514], [6.7, 8.61, 16.645], [6.806, 1.988, 14.368], [7.353, 7.022, 21.869], [10.085, 10.324, 19.508], [2.002, 3.693, 19.387], [8.892, 8.83, 19.728], [5.393, 8.729, 20.075], [5.357, 1.876, 17.679], [8.735, 6.959, 17.791], [0.069, 4.635, 13.719], [6.496, 10.075, 18.191], [9.604, 0.073, 14.016], [10.149, 9.365, 15.647], [4.712, 5.206, 15.887], [5.672, 9.815, 15.509], [8.231, 3.147, 15.135], [3.642, 10.391, 12.31], [0.89, 5.208, 20.163], [9.763, 7.278, 15.18], [7.535, 3.408, 18.818], [8.512, 4.652, 16.636], [6.087, 7.066, 17.945], [7.121, 0.016, 14.278], [3.048, 3.144, 13.882], [2.668, 7.317, 14.962], [4.71, 1.926, 15.56], [9.976, 2.656, 14.049]]}, "structure_after_r2SCAN": {"cell_angstrom": [10.5, 10.5, 29.0], "elements": "Si O Si Si Si O O O O Si O O Si O O O O O Si O O Si O O Si Si O Si O Si O O O O Si O O Si O Si O O O Si Si O Si Si Si O Si O O O Si O O O O O O O O Si O O O O O Si O O Hf O Hf O O O O O O Hf O O O Hf Hf O Hf O O Hf Hf Hf O O Hf O Hf O O Hf Hf Hf O Hf O O O Hf O O Hf Hf Hf O O O O O O Hf O O Hf O O O O O O O O O O Hf O O Hf Hf O O O O Sc O O Sc Hg O Sc O O O O O O Sc Hg Hg Hg O", "tags": "000010011100010000011100110110011101101110000110110000111001101111001000221212122212212122222111211121122122221122122121122111222221111112111111111111111111111111", "positions_angstrom": [[8.664, 9.329, 6.314], [10.185, 8.838, 6.253], [7.684, 6.596, 6.167], [7.259, 2.282, 8.593], [8.8, 8.292, 11.268], [2.057, 10.131, 6.235], [5.978, 1.662, 7.799], [0.51, 6.183, 12.398], [4.418, 7.705, 11.994], [2.815, 2.368, 9.191], [9.453, 3.037, 5.32], [3.985, 9.291, 7.71], [4.941, 5.082, 6.34], [10.129, 0.064, 9.423], [10.035, 4.465, 7.569], [1.264, 8.725, 8.299], [8.048, 9.364, 7.834], [1.68, 3.224, 8.366], [7.469, 8.053, 8.634], [2.469, 1.77, 10.676], [3.575, 7.353, 9.562], [2.274, 0.465, 11.624], [6.226, 5.941, 5.824], [8.746, 0.332, 5.704], [5.276, 4.421, 9.292], [4.073, 6.55, 10.89], [8.416, 2.32, 7.478], [9.014, 0.624, 10.48], [4.124, 3.283, 9.463], [5.539, 1.998, 6.254], [4.389, 0.881, 5.983], [6.799, 7.047, 14.759], [10.25, 8.154, 10.512], [7.768, 1.35, 9.791], [3.386, 0.126, 7.024], [2.852, 5.593, 11.23], [0.554, 4.986, 10.009], [2.026, 5.938, 6.188], [8.508, 9.884, 11.378], [4.8, 9.325, 11.858], [6.741, 3.704, 9.192], [6.88, 1.986, 5.331], [7.811, 8.13, 5.566], [4.512, 8.522, 9.012], [0.859, 4.606, 8.483], [9.669, 1.626, 11.556], [10.194, 1.332, 13.071], [1.22, 8.806, 6.677], [1.321, 5.208, 11.424], [5.274, 5.504, 10.514], [9.922, 4.499, 5.94], [8.8, 5.603, 5.545], [1.813, 5.718, 7.789], [5.887, 7.891, 8.493], [8.184, 6.672, 14.003], [1.296, 3.801, 12.29], [6.092, 9.682, 12.715], [4.932, 5.23, 7.944], [3.539, 5.602, 5.722], [1.747, 9.745, 10.713], [1.289, 0.926, 12.867], [0.9, 5.006, 5.424], [4.871, 9.551, 10.236], [0.603, 9.265, 9.679], [7.748, 7.772, 10.176], [8.497, 7.631, 12.693], [4.967, 3.49, 6.03], [1.839, 7.519, 5.935], [0.767, 4.896, 15.266], [8.409, 1.913, 5.907], [7.998, 6.759, 7.782], [3.024, 1.074, 8.268], [5.849, 5.107, 21.724], [6.961, 3.357, 21.434], [4.439, -0.039, 19.021], [9.682, -0.146, 21.236], [3.248, 4.663, 18.891], [7.291, 1.608, 23.248], [8.322, 5.085, 13.583], [4.482, 1.604, 23.2], [9.681, 3.35, 21.232], [3.185, -0.146, 22.823], [8.542, 1.319, 18.852], [1.713, -0.147, 21.431], [6.962, -0.141, 21.435], [9.948, 5.431, 16.55], [0.597, 1.604, 21.713], [5.716, 5.156, 19.544], [0.599, 8.604, 21.716], [2.041, 8.605, 23.246], [2.04, 1.607, 23.239], [8.437, 3.354, 22.821], [0.599, 5.103, 21.714], [9.166, 3.319, 19.183], [7.748, 1.591, 15.865], [3.498, 5.588, 13.818], [5.85, 8.608, 21.722], [0.15, 6.908, 17.669], [9.302, 7.222, 19.134], [8.517, 5.271, 19.09], [4.433, -0.143, 21.24], [4.314, 6.691, 19.066], [6.97, 1.311, 17.604], [8.436, -0.144, 22.823], [7.293, 5.105, 23.25], [6.943, 5.296, 17.725], [9.735, 1.605, 23.193], [4.483, 5.106, 23.199], [1.711, 6.854, 21.432], [5.847, 1.607, 21.724], [-0.015, 3.63, 17.652], [5.3, 4.196, 17.018], [3.185, 6.853, 22.824], [3.183, 3.354, 22.823], [1.574, 8.538, 17.607], [9.68, 6.853, 21.232], [4.483, 8.604, 23.196], [0.532, 8.617, 19.551], [2.04, 5.104, 23.245], [8.076, 9.357, 15.659], [5.747, 1.505, 19.626], [8.439, 6.854, 22.824], [7.293, 8.61, 23.25], [0.403, 1.791, 19.604], [4.786, 3.246, 18.873], [3.17, 2.043, 19.124], [4.432, 6.854, 21.24], [9.735, 5.102, 23.189], [4.432, 3.354, 21.241], [1.712, 3.356, 21.428], [9.735, 8.599, 23.192], [-0.08, 9.871, 17.199], [1.435, 8.549, 15.526], [2.863, 7.119, 17.88], [2.813, 9.962, 18.109], [6.573, 8.32, 16.379], [6.508, 2.024, 13.719], [6.961, 6.858, 21.44], [9.874, 10.361, 19.074], [1.676, 3.418, 19.008], [8.452, 8.976, 19.204], [5.044, 8.56, 19.618], [4.936, 1.645, 17.3], [8.036, 7.04, 17.397], [-0.126, 4.682, 13.548], [6.071, 9.896, 17.756], [9.495, 0.086, 13.843], [9.963, 9.168, 15.301], [4.354, 5.015, 15.504], [5.584, 9.901, 15.301], [7.853, 3.184, 14.62], [3.595, 10.355, 12.352], [0.491, 4.85, 19.734], [9.48, 6.966, 14.993], [7.167, 3.257, 18.356], [8.143, 4.559, 16.198], [5.512, 6.834, 17.424], [7.191, 0.103, 14.16], [2.933, 3.072, 13.55], [2.344, 7.08, 14.522], [4.612, 1.55, 15.062], [9.761, 2.675, 13.892]]}, "run_times": ["melt and quench of 2 cells with the learned potential PET-MAD, 64 runs (162 atoms): 2,800 to 8,957 s each on 4 vCPUs (AMD EPYC, Intel Xeon).", "r²SCAN relaxation, 122 runs (162 atoms): 133 to 1,452 s each on 16 vCPUs (AMD EPYC, Intel Xeon).", "HSE06 single point, 2 runs (162 atoms): 422 to 810 s each on 16 vCPUs (AMD EPYC, Intel Xeon)."]}